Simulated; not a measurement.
{"formula": "MnZr2S4", "space_group": "C2/m", "property": "orbital make-up of the electronic states", "method": {"name": "r²SCAN, with Löwdin's projections of the states", "program": "our DFT code", "known_error": "In our tests on 61 crystals, our DFT code and VASP agreed within 0.05 eV on a centre and 1 point on a share nine times in ten, but another choice of orbitals often changes a share by 10 to 60% of itself, and typically moves a centre by 0.1 eV, or by 0.3 for an early metal's d and 0.7 for a metal's p."}, "notes": ["Our DFT code projects the states on free atoms' orbitals, made orthogonal by Löwdin's method, and our own script averages over energy, so counts and shares are approximate.", "A shell's centre is the mean energy of the middle 80% of its filled states, over all its element's atoms, and its marks are the means around their 10% and 90% points. Its count includes its share of the bonds, so a formally empty shell has one too.", "Energies are from the Fermi level, and states are counted down to −12 eV, or −17 for Zr 4d and S 3p. A shell may have gaps between its marks, so its centre is a mean and needn't be a level. Weight in a distant band can pull a mark far out, and the centre too.", "Densities of states are of both spins, and are converged to about 5%, except beside narrow peaks and in dips. Those at the Fermi level are averaged over about 0.1 eV, so beside a steep edge they take in its tail.", "The rest of the states lies in shells that aren't named, such as most elements' outer s, or in no orbital, as between the atoms. Most metals' empty p shells aren't projected on, so their neighbours' counts and shares take in part of that weight.", "The remaining notes are on the crystal's structure and ground state.", "Without a U, r²SCAN can turn an insulating sulfide or selenide with moments into a metal, as r²SCAN did GaV₄S₈ in our tests, though most such metals had no gap in HSE06 either.", "r²SCAN can give a metal moments that are too large, or that the real one lacks, and can choose the wrong order."], "caution": "The crystal's structure or ground state is in some doubt; see the notes after the results.", "values": {"filled_shells": {"Mn 3d": {"electrons_per_atom": 5.4, "centre_eV": -3.62, "lower_mark_eV": -5.6, "upper_mark_eV": -1.7}, "Zr 4d": {"electrons_per_atom": 2.9, "centre_eV": null, "lower_mark_eV": null, "upper_mark_eV": -0.4}, "S 3p": {"electrons_per_atom": 4.7, "centre_eV": -4.52, "lower_mark_eV": -6.2, "upper_mark_eV": -2.7}}, "states_at_the_fermi_level_per_eV_per_atom": 0.29, "mean_states_per_eV_per_atom_in_ranges_from_the_fermi_level": {"−1.5 to 0 eV": 0.19, "−0.3 to 0 eV": 0.27, "0 to 0.3 eV": 0.35, "0 to 1.5 eV": 0.59}, "shares_at_the_fermi_level_percent": {"Zr 4d": 69, "S 3p": 16, "Mn 3d": 8, "the rest": 7}, "states_at_the_fermi_level_per_eV_per_atom_of_its_element": {"Mn 3d": 0.15, "Zr 4d": 0.7, "S 3p": 0.083}}, "structure": {"cell": {"a": 13.669, "b": 3.607, "c": 6.259, "beta": 116.86}, "sites": [["Mn", "2a", 0, 0, 0], ["Zr", "4i", 0.2557, 0, 0.2466], ["S", "4i", 0.1202, 0, 0.7943], ["S", "4i", 0.375, 0, 0.7121]], "relaxed_in": "r²SCAN", "starting_structure": "a calculated one from the Alexandria database"}, "ground_state": {"method": "r²SCAN", "program": "our DFT code", "energy_above_hull_meV_per_atom": 30, "magnetic_order": "antiferromagnetic"}, "notes_on_the_results": {"notes": ["Part of Zr 4d lies far down, among the s bands, which pull its lower mark down to −10.4 eV, and can pull its centre too, which comes out at −3.96 eV, so neither is given as a value.", "Within 1.5 eV of the Fermi level the density of states, per eV and atom and averaged over about 0.1 eV, is highest (0.85) at +1.30 eV. Unaveraged, it is under 0.002, as in a gap or a very light band, from about −1.37 to −1.17 eV.", "The remaining notes are on the crystal's structure and ground state.", "Learned potentials relaxed some other structures of this formula and put them higher, and DFT didn't calculate them, so one may still be lower."]}, "run_times": {"this_property": ["Our DFT code, r²SCAN single point with density of states (14 atoms, 10×10×10 k-mesh, 19×19×19 k-mesh for the density of states, spin-polarised): 4.6 min on 16 vCPUs (AMD EPYC)."]}}